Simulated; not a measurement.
{"formula": "Pr5Si3N9", "space_group": "Cmce", "property": "Bader charges", "method": {"name": "r²SCAN, with Bader's analysis of the density", "program": "our DFT code", "known_error": "In our tests on ten compounds of lanthanides with 4f in the core, our DFT code's charge on the lanthanide was 0.03 to 0.08 e higher than VASP's, and no other element's differed by more."}, "notes": ["Sites are numbered by element in the order of the structure's list, and are given only where an element's atoms differ by 0.05 e or more.", "A Bader charge is not an oxidation state: in a salt it's usually smaller, and in an alloy it also counts how the atoms share the space.", "Our own script averages the atoms' charges, and gives any maximum of the density on a bond between two like atoms of a non-metal or metalloid to those atoms.", "The remaining notes are on the crystal's structure and ground state.", "Pr is calculated as trivalent, with its 4f electrons held in the core, so their moment and levels are left out. Its PAW file is pslibrary's, regenerated with an added f projector that was set by agreement with VASP.", "The gap in r²SCAN is usually too narrow, but the 4f levels that are left out, above all Pr's and Tb's, can really lie inside a wide gap, and make the real one narrower still."], "structure": {"cell": {"a": 10.598, "b": 11.341, "c": 15.949}, "sites": [["Pr", "8d", 0.2059, 0, 0], ["Pr", "8f", 0, 0.0059, 0.388], ["Pr", "8f", 0, 0.0134, 0.8347], ["Pr", "16g", 0.2101, 0.2423, 0.6307], ["Si", "8e", 0.25, 0.0367, 0.25], ["Si", "8f", 0, 0.226, 0.2744], ["Si", "8f", 0, 0.2397, 0.4826], ["N", "8f", 0, 0.1359, 0.0471], ["N", "8f", 0, 0.1598, 0.7048], ["N", "8f", 0, 0.2251, 0.8763], ["N", "16g", 0.125, 0.133, 0.2584], ["N", "16g", 0.1314, 0.1471, 0.4985], ["N", "16g", 0.2376, 0.0347, 0.8456]], "relaxed_in": "r²SCAN", "starting_structure": "a measured one from the Crystallography Open Database"}, "values": {"mean_charges_e": {"Pr": 1.98, "Si": 3.16, "N": -2.15}, "charges_of_unlike_sites_e": {"Pr1": 1.94, "Pr2": 1.99, "Pr3": 1.97, "Pr4": 1.99, "Si1": 3.16, "Si2": 3.19, "Si3": 3.13, "N1": -2.13, "N2": -2.09, "N3": -2.29, "N4": -2.28, "N5": -2.06, "N6": -2.08}, "mean_basin_volumes_Å3": {"Pr": 17.8, "Si": 3.2, "N": 15.7}}, "ground_state": {"method": "r²SCAN", "program": "our DFT code", "energy_above_hull_meV_per_atom": 0, "magnetic_order_without_4f_moments": "none"}, "run_times": {"this_property": ["Our DFT code, r²SCAN single point with Bader charges (68 atoms, 48 k-points): 2.1 min on 16 vCPUs (AMD EPYC)."]}}